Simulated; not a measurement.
{"material": "amorphous GeZnO₃ on 4H-SiC", "family": "amorphous insulators on GaN and silicon carbide", "design": {"channel": "4H-SiC", "host": "Ge", "guest": "Zn", "share": 0.5, "nitrogen": 0}, "what": "one periodic stack of amorphous GeZnO₃ and 4H-SiC(0001), with two interfaces", "formula": "Zn23C120Ge23H24O81Si120", "method": "Quenched from the melt with the learned potential PET-MAD, and partly relaxed in r²SCAN with the channel's inner planes held. The barriers use this stack's line-up, HSE06 edges for the channel, and dielectric-dependent PBE0 edges for the vibrating glass. The channel is two mirrored halves, whose backs are capped with hydrogen and face each other across a gap.", "check_against_measurements": {"summary": "Barriers for holes were compared with 18 photoemission values from three groups, mostly of simple oxides on GaN. A change of insulator within one group's values was 0.63 eV off, against 1.03 eV for predicting no change, but among the metal oxides alone it was hardly better than predicting no change. Barriers for electrons failed the same check (1.6 eV off, no better than no change), and oxynitrides, the interface's own dipole and the other properties are unchecked.", "properties": {"barrier for holes": {"bar": "missed, with an error in a change of 0.63 eV, where 0.5 was allowed and predicting no change gives 1.03", "least_change_taken_as_resolved": "0.65 eV"}}, "failed": {"barrier for electrons": "an error in a change of 1.63 eV, against a bar of 0.50 and 1.60 for predicting no change"}}, "known_limit": "Against 12 measured cases on GaN and SiC, ten of this method's conduction edges were within about 0.8 eV, as often high as low. MgO's was about 3 eV too low, and that of an oxide of Al and Ti 1.5 eV too high. So a change in the barrier for electrons between insulators was no better than predicting none.", "caveats": ["By our own rule, a cell is partly crystallised if its cations' strongest Bragg peak is over half a perfect crystal's. Glassy ones have 0.15 to 0.4 of it, and some lie between.", "The hybrid's gaps of these glasses can miss those of real films by about 2 eV either way. Silica's is 9.9 eV against a measured 8.9 (Afanas'ev and Stesmans, 2000), and MgO's barriers on GaN are 2.3 eV for holes and 0.1 for electrons, against a measured 1.2 and 2.8 (Supardan and colleagues, 2019)."], "quench_ps": 13.8, "partly_crystallised": false, "strongest_bragg_peak_of_the_cations": 0.221, "barriers_ev": {"electrons": -1.401, "holes": 3.08}, "r2scan_gap_at_one_k_point_ev": 0.182, "largest_force_left_ev_angstrom": 2.015, "structure_from_learned_potential": {"lattice_angstrom": [[9.228, 5.328, 0.0], [-9.228, 5.328, 0.0], [0.0, 0.0, 45.623]], "sites_fractional": [["Si", 0.0052, 0.5032, 0.6019], ["Si", 0.17, 0.8374, 0.6005], ["Si", 0.0043, 0.0044, 0.5999], ["Si", 0.169, 0.3316, 0.6006], ["Si", 0.3369, 0.6628, 0.6023], ["Si", 0.3365, 0.1694, 0.5988], ["Si", 0.5024, 0.4986, 0.6011], ["Si", 0.6685, 0.8332, 0.601], ["Si", 0.4957, 0.0007, 0.6027], ["Si", 0.6672, 0.3361, 0.6015], ["Si", 0.8364, 0.6697, 0.6015], ["Si", 0.8356, 0.1671, 0.6014], ["C", 0.1718, 0.6693, 0.5879], ["C", 0.3346, 0.0022, 0.5861], ["C", 0.1696, 0.1682, 0.5857], ["C", 0.3356, 0.4985, 0.587], ["C", 0.5006, 0.8346, 0.5884], ["C", 0.5031, 0.3348, 0.5862], ["C", 0.6669, 0.6662, 0.5871], ["C", 0.8348, 0.0007, 0.587], ["C", 0.6667, 0.1671, 0.5885], ["C", 0.8356, 0.5005, 0.5876], ["C", 0.0027, 0.836, 0.5866], ["C", 0.0024, 0.3341, 0.5874], ["Si", 0.1676, 0.667, 0.5462], ["Si", 0.3335, 0.0001, 0.5453], ["Si", 0.167, 0.1668, 0.545], ["Si", 0.3337, 0.4999, 0.5458], ["Si", 0.4997, 0.8336, 0.5464], ["Si", 0.5009, 0.3339, 0.5453], ["Si", 0.6665, 0.6664, 0.5459], ["Si", 0.8334, 0.0, 0.5457], ["Si", 0.6665, 0.1667, 0.5464], ["Si", 0.8337, 0.4999, 0.5462], ["Si", 0.0003, 0.8337, 0.5456], ["Si", 0.0003, 0.3335, 0.546], ["C", 0.1667, 0.5, 0.5318], ["C", 0.3333, 0.8333, 0.5318], ["C", 0.1667, 1.0, 0.5318], ["C", 0.3333, 0.3333, 0.5318], ["C", 0.5, 0.6667, 0.5318], ["C", 0.5, 0.1667, 0.5318], ["C", 0.6667, 0.5, 0.5318], ["C", 0.8333, 0.8333, 0.5318], ["C", 0.6667, 1.0, 0.5318], ["C", 0.8333, 0.3333, 0.5318], ["C", 0.0, 0.6667, 0.5318], ["C", 0.0, 0.1667, 0.5318], ["Si", 0.1667, 0.5, 0.4903], ["Si", 0.3333, 0.8333, 0.4903], ["Si", 0.1667, 1.0, 0.4903], ["Si", 0.3333, 0.3333, 0.4903], ["Si", 0.5, 0.6667, 0.4903], ["Si", 0.5, 0.1667, 0.4903], ["Si", 0.6667, 0.5, 0.4903], ["Si", 0.8333, 0.8333, 0.4903], ["Si", 0.6667, 1.0, 0.4903], ["Si", 0.8333, 0.3333, 0.4903], ["Si", 0.0, 0.6667, 0.4903], ["Si", 0.0, 0.1667, 0.4903], ["C", 0.1667, 0.6667, 0.4765], ["C", 0.3333, 0.0, 0.4765], ["C", 0.1667, 0.1667, 0.4765], ["C", 0.3333, 0.5, 0.4765], ["C", 0.5, 0.8333, 0.4765], ["C", 0.5, 0.3333, 0.4765], ["C", 0.6667, 0.6667, 0.4765], ["C", 0.8333, 0.0, 0.4765], ["C", 0.6667, 0.1667, 0.4765], ["C", 0.8333, 0.5, 0.4765], ["C", 0.0, 0.8333, 0.4765], ["C", 0.0, 0.3333, 0.4765], ["Si", 0.1667, 0.6667, 0.4351], ["Si", 0.3333, 0.0, 0.4351], ["Si", 0.1667, 0.1667, 0.4351], ["Si", 0.3333, 0.5, 0.4351], ["Si", 0.5, 0.8333, 0.4351], ["Si", 0.5, 0.3333, 0.4351], ["Si", 0.6667, 0.6667, 0.4351], ["Si", 0.8333, 0.0, 0.4351], ["Si", 0.6667, 0.1667, 0.4351], ["Si", 0.8333, 0.5, 0.4351], ["Si", 0.0, 0.8333, 0.4351], ["Si", 0.0, 0.3333, 0.4351], ["C", 1.0, 0.5, 0.4214], ["C", 0.1667, 0.8333, 0.4214], ["C", 0.0, 0.0, 0.4214], ["C", 0.1667, 0.3333, 0.4214], ["C", 0.3333, 0.6667, 0.4214], ["C", 0.3333, 0.1667, 0.4214], ["C", 0.5, 0.5, 0.4214], ["C", 0.6667, 0.8333, 0.4214], ["C", 0.5, 1.0, 0.4214], ["C", 0.6667, 0.3333, 0.4214], ["C", 0.8333, 0.6667, 0.4214], ["C", 0.8333, 0.1667, 0.4214], ["Si", 1.0, 0.5, 0.3799], ["Si", 0.1667, 0.8333, 0.3799], ["Si", 0.0, 0.0, 0.3799], ["Si", 0.1667, 0.3333, 0.3799], ["Si", 0.3333, 0.6667, 0.3799], ["Si", 0.3333, 0.1667, 0.3799], ["Si", 0.5, 0.5, 0.3799], ["Si", 0.6667, 0.8333, 0.3799], ["Si", 0.5, 1.0, 0.3799], ["Si", 0.6667, 0.3333, 0.3799], ["Si", 0.8333, 0.6667, 0.3799], ["Si", 0.8333, 0.1667, 0.3799], ["C", 0.1667, 0.6667, 0.3661], ["C", 0.3333, 0.0, 0.3661], ["C", 0.1667, 0.1667, 0.3661], ["C", 0.3333, 0.5, 0.3661], ["C", 0.5, 0.8333, 0.3661], ["C", 0.5, 0.3333, 0.3661], ["C", 0.6667, 0.6667, 0.3661], ["C", 0.8333, 0.0, 0.3661], ["C", 0.6667, 0.1667, 0.3661], ["C", 0.8333, 0.5, 0.3661], ["C", 0.0, 0.8333, 0.3661], ["C", 0.0, 0.3333, 0.3661], ["H", 0.1667, 0.6667, 0.3426], ["H", 0.3333, 0.0, 0.3426], ["H", 0.1667, 0.1667, 0.3426], ["H", 0.3333, 0.5, 0.3426], ["H", 0.5, 0.8333, 0.3426], ["H", 0.5, 0.3333, 0.3426], ["H", 0.6667, 0.6667, 0.3426], ["H", 0.8333, 0.0, 0.3426], ["H", 0.6667, 0.1667, 0.3426], ["H", 0.8333, 0.5, 0.3426], ["H", 0.0, 0.8333, 0.3426], ["H", 0.0, 0.3333, 0.3426], ["Si", 0.9992, 0.5041, 0.0006], ["Si", 0.1642, 0.8386, 0.9997], ["Si", 0.9929, 0.0028, 0.9977], ["Si", 0.1677, 0.3343, 0.9993], ["Si", 0.3303, 0.6688, 0.0005], ["Si", 0.334, 0.1739, 0.9994], ["Si", 0.4952, 0.5012, 0.9995], ["Si", 0.6617, 0.8337, 0.9999], ["Si", 0.5022, 0.0028, 0.0008], ["Si", 0.6662, 0.3379, 0.9992], ["Si", 0.8302, 0.6677, 0.998], ["Si", 0.8318, 0.1713, 0.0001], ["C", 0.165, 0.6717, 0.0142], ["C", 0.3333, 0.0051, 0.0134], ["C", 0.164, 0.1669, 0.0131], ["C", 0.3304, 0.5012, 0.0143], ["C", 0.4967, 0.8339, 0.0148], ["C", 0.4992, 0.3372, 0.014], ["C", 0.6633, 0.6667, 0.0132], ["C", 0.8292, 0.002, 0.0139], ["C", 0.6662, 0.1711, 0.0145], ["C", 0.8326, 0.5033, 0.0141], ["C", 0.9963, 0.8366, 0.0128], ["C", 0.0018, 0.3362, 0.0137], ["Si", 0.1663, 0.6678, 0.0551], ["Si", 0.3333, 0.0011, 0.0547], ["Si", 0.1659, 0.1663, 0.0545], ["Si", 0.3328, 0.5, 0.055], ["Si", 0.4996, 0.8333, 0.0553], ["Si", 0.5001, 0.3341, 0.0548], ["Si", 0.6662, 0.6664, 0.0545], ["Si", 0.8327, 0.0002, 0.0547], ["Si", 0.6668, 0.1676, 0.0551], ["Si", 0.8331, 0.5007, 0.0548], ["Si", 0.999, 0.8339, 0.0542], ["Si", 0.0006, 0.3336, 0.0548], ["C", 0.1667, 0.5, 0.0689], ["C", 0.3333, 0.8333, 0.0689], ["C", 0.1667, 1.0, 0.0689], ["C", 0.3333, 0.3333, 0.0689], ["C", 0.5, 0.6667, 0.0689], ["C", 0.5, 0.1667, 0.0689], ["C", 0.6667, 0.5, 0.0689], ["C", 0.8333, 0.8333, 0.0689], ["C", 0.6667, 1.0, 0.0689], ["C", 0.8333, 0.3333, 0.0689], ["C", 0.0, 0.6667, 0.0689], ["C", 0.0, 0.1667, 0.0689], ["Si", 0.1667, 0.5, 0.1104], ["Si", 0.3333, 0.8333, 0.1104], ["Si", 0.1667, 1.0, 0.1104], ["Si", 0.3333, 0.3333, 0.1104], ["Si", 0.5, 0.6667, 0.1104], ["Si", 0.5, 0.1667, 0.1104], ["Si", 0.6667, 0.5, 0.1104], ["Si", 0.8333, 0.8333, 0.1104], ["Si", 0.6667, 1.0, 0.1104], ["Si", 0.8333, 0.3333, 0.1104], ["Si", 0.0, 0.6667, 0.1104], ["Si", 0.0, 0.1667, 0.1104], ["C", 0.1667, 0.6667, 0.1242], ["C", 0.3333, 0.0, 0.1242], ["C", 0.1667, 0.1667, 0.1242], ["C", 0.3333, 0.5, 0.1242], ["C", 0.5, 0.8333, 0.1242], ["C", 0.5, 0.3333, 0.1242], ["C", 0.6667, 0.6667, 0.1242], ["C", 0.8333, 0.0, 0.1242], ["C", 0.6667, 0.1667, 0.1242], ["C", 0.8333, 0.5, 0.1242], ["C", 0.0, 0.8333, 0.1242], ["C", 0.0, 0.3333, 0.1242], ["Si", 0.1667, 0.6667, 0.1656], ["Si", 0.3333, 0.0, 0.1656], ["Si", 0.1667, 0.1667, 0.1656], ["Si", 0.3333, 0.5, 0.1656], ["Si", 0.5, 0.8333, 0.1656], ["Si", 0.5, 0.3333, 0.1656], ["Si", 0.6667, 0.6667, 0.1656], ["Si", 0.8333, 0.0, 0.1656], ["Si", 0.6667, 0.1667, 0.1656], ["Si", 0.8333, 0.5, 0.1656], ["Si", 0.0, 0.8333, 0.1656], ["Si", 0.0, 0.3333, 0.1656], ["C", 1.0, 0.5, 0.1792], ["C", 0.1667, 0.8333, 0.1792], ["C", 0.0, 0.0, 0.1792], ["C", 0.1667, 0.3333, 0.1792], ["C", 0.3333, 0.6667, 0.1792], ["C", 0.3333, 0.1667, 0.1792], ["C", 0.5, 0.5, 0.1792], ["C", 0.6667, 0.8333, 0.1792], ["C", 0.5, 1.0, 0.1792], ["C", 0.6667, 0.3333, 0.1792], ["C", 0.8333, 0.6667, 0.1792], ["C", 0.8333, 0.1667, 0.1792], ["Si", 1.0, 0.5, 0.2208], ["Si", 0.1667, 0.8333, 0.2208], ["Si", 0.0, 0.0, 0.2208], ["Si", 0.1667, 0.3333, 0.2208], ["Si", 0.3333, 0.6667, 0.2208], ["Si", 0.3333, 0.1667, 0.2208], ["Si", 0.5, 0.5, 0.2208], ["Si", 0.6667, 0.8333, 0.2208], ["Si", 0.5, 1.0, 0.2208], ["Si", 0.6667, 0.3333, 0.2208], ["Si", 0.8333, 0.6667, 0.2208], ["Si", 0.8333, 0.1667, 0.2208], ["C", 0.1667, 0.6667, 0.2346], ["C", 0.3333, 0.0, 0.2346], ["C", 0.1667, 0.1667, 0.2346], ["C", 0.3333, 0.5, 0.2346], ["C", 0.5, 0.8333, 0.2346], ["C", 0.5, 0.3333, 0.2346], ["C", 0.6667, 0.6667, 0.2346], ["C", 0.8333, 0.0, 0.2346], ["C", 0.6667, 0.1667, 0.2346], ["C", 0.8333, 0.5, 0.2346], ["C", 0.0, 0.8333, 0.2346], ["C", 0.0, 0.3333, 0.2346], ["H", 0.1667, 0.6667, 0.258], ["H", 0.3333, 0.0, 0.258], ["H", 0.1667, 0.1667, 0.258], ["H", 0.3333, 0.5, 0.258], ["H", 0.5, 0.8333, 0.258], ["H", 0.5, 0.3333, 0.258], ["H", 0.6667, 0.6667, 0.258], ["H", 0.8333, 0.0, 0.258], ["H", 0.6667, 0.1667, 0.258], ["H", 0.8333, 0.5, 0.258], ["H", 0.0, 0.8333, 0.258], ["H", 0.0, 0.3333, 0.258], ["Ge", 0.354, 0.3622, 0.9379], ["Ge", 0.7068, 0.9728, 0.8766], ["O", 0.6746, 0.8412, 0.7509], ["O", 0.1794, 0.0283, 0.6773], ["O", 0.8889, 0.1329, 0.9038], ["O", 0.0583, 0.5961, 0.736], ["O", 0.1841, 0.2169, 0.7718], ["O", 0.0223, 0.1674, 0.6853], ["O", 0.0784, 0.3278, 0.8664], ["O", 0.6292, 0.9093, 0.9113], ["Ge", 0.2399, 0.4828, 0.8796], ["Zn", 0.0409, 0.1146, 0.9276], ["O", 0.2335, 0.2208, 0.913], ["Zn", 0.716, 0.5741, 0.9312], ["O", 0.6376, 0.4554, 0.6902], ["O", 0.4624, 0.6598, 0.8062], ["Zn", 0.1287, 0.0043, 0.7739], ["O", 0.1829, 0.3363, 0.963], ["O", 0.4993, 0.4848, 0.6373], ["O", 0.2822, 0.9505, 0.8646], ["O", 0.3755, 0.7637, 0.7605], ["Ge", 0.6337, 0.347, 0.7719], ["O", 0.8318, 0.6712, 0.9631], ["O", 0.7685, 0.1475, 0.8577], ["O", 0.533, 0.8738, 0.8583], ["O", 0.3611, 0.4869, 0.7527], ["O", 0.9556, 0.2875, 0.7566], ["Zn", 0.0459, 0.5737, 0.8241], ["O", 0.0035, 0.7421, 0.8432], ["O", 0.6744, 0.837, 0.6363], ["O", 0.8371, 0.1702, 0.6368], ["Ge", 0.5689, 0.9135, 0.7587], ["O", 0.7423, 0.3448, 0.743], ["O", 0.3841, 0.3709, 0.811], ["O", 0.1884, 0.1322, 0.859], ["O", 0.8342, 0.929, 0.861], ["O", 0.6697, 0.3446, 0.9641], ["Ge", 0.4936, 0.5412, 0.8297], ["O", 0.165, 0.8775, 0.7486], ["O", 0.1769, 0.8543, 0.6364], ["Zn", 0.0063, 0.1229, 0.85], ["Zn", 0.8268, 0.3454, 0.9431], ["O", 0.3377, 0.3428, 0.6783], ["O", 0.176, 0.3209, 0.6363], ["O", 0.5083, 0.6579, 0.6861], ["O", 0.5271, 0.0159, 0.7348], ["Zn", 0.4516, 0.8419, 0.8202], ["O", 0.1669, 0.4752, 0.7943], ["O", 0.2389, 0.0241, 0.8095], ["Ge", 0.1211, 0.7815, 0.9272], ["O", 0.3418, 0.643, 0.6377], ["O", 0.5278, 0.4119, 0.9164], ["O", 0.4721, 0.0023, 0.6379], ["Zn", 0.7721, 0.0091, 0.9423], ["O", 0.71, 0.9811, 0.6875], ["O", 0.8137, 0.2715, 0.6897], ["Zn", 0.1571, 0.4997, 0.943], ["O", 0.4808, 0.4956, 0.9638], ["Zn", 0.7266, 0.4378, 0.8387], ["Ge", 0.0701, 0.2843, 0.7837], ["Ge", 0.9312, 0.4368, 0.7528], ["O", 0.9028, 0.4421, 0.8542], ["O", 0.5958, 0.9874, 0.7946], ["Ge", 0.6642, 0.8087, 0.6738], ["O", 0.6851, 0.3006, 0.8046], ["O", 0.3178, 0.8518, 0.9208], ["O", 0.3421, 0.1906, 0.9635], ["Ge", 0.3896, 0.3581, 0.7709], ["Zn", 0.4726, 0.819, 0.9417], ["O", 0.0152, 0.5086, 0.6371], ["Zn", 0.9815, 0.5933, 0.8891], ["Zn", 0.3835, 0.0463, 0.9446], ["O", 0.9434, 0.8147, 0.7797], ["O", 0.1027, 0.9382, 0.912], ["Zn", 0.7386, 0.7187, 0.7655], ["O", 0.2963, 0.8543, 0.6854], ["O", 0.4002, 0.5133, 0.862], ["Ge", 0.3442, 0.5247, 0.6677], ["Ge", 0.8981, 0.2959, 0.8825], ["O", 0.8335, 0.1828, 0.9647], ["O", 0.445, 0.2316, 0.7623], ["Zn", 0.8458, 0.4264, 0.6613], ["Ge", 0.7969, 0.6197, 0.6968], ["Ge", 0.857, 0.1463, 0.6742], ["O", 0.9718, 0.0106, 0.963], ["O", 0.9356, 0.549, 0.7841], ["Ge", 0.0009, 0.7141, 0.7561], ["O", 0.2068, 0.6261, 0.8744], ["O", 0.2035, 0.5158, 0.6876], ["Ge", 0.3335, 0.5996, 0.7763], ["O", 0.8302, 0.6484, 0.7353], ["O", 0.6747, 0.5962, 0.834], ["Zn", 0.8309, 0.7446, 0.8622], ["O", 0.9877, 0.4275, 0.9113], ["O", 0.8108, 0.7875, 0.6869], ["O", 0.6484, 0.8336, 0.9649], ["O", 0.602, 0.4961, 0.7739], ["Zn", 0.3625, 0.8282, 0.8812], ["O", 0.536, 0.3036, 0.8569], ["O", 0.4711, 0.1725, 0.6817], ["O", 0.947, 0.6176, 0.6831], ["Zn", 0.3585, 0.1972, 0.8331], ["Ge", 0.3304, 0.0023, 0.6615], ["Zn", 0.1532, 0.6504, 0.6714], ["Ge", 0.5047, 0.3423, 0.6621], ["Zn", 0.9976, 0.8446, 0.6577], ["O", 0.8054, 0.608, 0.8928], ["Ge", 0.5666, 0.2974, 0.8944], ["O", 0.3226, 0.6646, 0.9652], ["O", 0.0033, 0.5043, 0.9654], ["O", 0.2398, 0.7577, 0.8179], ["Zn", 0.7517, 0.1578, 0.8138], ["Zn", 0.6218, 0.1735, 0.7065], ["O", 0.3441, 0.178, 0.6353], ["Ge", 0.2393, 0.0696, 0.8899], ["O", 0.3004, 0.4894, 0.9165], ["O", 0.4175, 0.1279, 0.9048], ["O", 0.8452, 0.683, 0.6361], ["O", 0.9536, 0.1783, 0.8113], ["Ge", 0.1606, 0.1767, 0.6616], ["O", 0.1749, 0.8622, 0.9643], ["O", 0.0187, 0.0233, 0.6357], ["O", 0.6572, 0.3459, 0.6379], ["Ge", 0.1782, 0.8725, 0.8324], ["O", 0.5088, 0.0004, 0.9655], ["O", 0.7204, 0.2866, 0.9029], ["Zn", 0.3164, 0.8839, 0.7259]]}, "structure_after_r2scan": {"lattice_angstrom": [[9.228, 5.328, 0.0], [-9.228, 5.328, 0.0], [0.0, 0.0, 45.623]], "sites_fractional": [["Si", 0.0036, 0.5011, 0.6015], ["Si", 0.1692, 0.8347, 0.5995], ["Si", 0.0041, 0.002, 0.5998], ["Si", 0.1686, 0.3294, 0.6004], ["Si", 0.3355, 0.6613, 0.6013], ["Si", 0.3361, 0.1668, 0.5985], ["Si", 0.4995, 0.4971, 0.6008], ["Si", 0.6679, 0.832, 0.6009], ["Si", 0.4953, 0.9975, 0.6019], ["Si", 0.6661, 0.334, 0.6012], ["Si", 0.8346, 0.6681, 0.6014], ["Si", 0.8352, 0.1656, 0.6011], ["C", 0.17, 0.6668, 0.5875], ["C", 0.3341, 0.0002, 0.5858], ["C", 0.1692, 0.1661, 0.5858], ["C", 0.3339, 0.4966, 0.5867], ["C", 0.5003, 0.8324, 0.588], ["C", 0.502, 0.3336, 0.5864], ["C", 0.6653, 0.6644, 0.5873], ["C", 0.8346, 0.9992, 0.5872], ["C", 0.6663, 0.1654, 0.5886], ["C", 0.8343, 0.499, 0.5878], ["C", 0.0013, 0.8335, 0.5866], ["C", 0.0018, 0.3324, 0.5876], ["Si", 0.1674, 0.6666, 0.5459], ["Si", 0.3335, 0.9999, 0.5451], ["Si", 0.1671, 0.1666, 0.545], ["Si", 0.3336, 0.4995, 0.5456], ["Si", 0.4999, 0.8333, 0.5462], ["Si", 0.5007, 0.3339, 0.5453], ["Si", 0.6662, 0.6661, 0.5459], ["Si", 0.8335, 0.9999, 0.5457], ["Si", 0.6666, 0.1665, 0.5463], ["Si", 0.8335, 0.4997, 0.5461], ["Si", 0.0001, 0.8334, 0.5455], ["Si", 0.0004, 0.3333, 0.546], ["C", 0.1667, 0.5, 0.5318], ["C", 0.3333, 0.8333, 0.5318], ["C", 0.1667, 1.0, 0.5318], ["C", 0.3333, 0.3333, 0.5318], ["C", 0.5, 0.6667, 0.5318], ["C", 0.5, 0.1667, 0.5318], ["C", 0.6667, 0.5, 0.5318], ["C", 0.8333, 0.8333, 0.5318], ["C", 0.6667, 1.0, 0.5318], ["C", 0.8333, 0.3333, 0.5318], ["C", 0.0, 0.6667, 0.5318], ["C", 0.0, 0.1667, 0.5318], ["Si", 0.1667, 0.5, 0.4903], ["Si", 0.3333, 0.8333, 0.4903], ["Si", 0.1667, 1.0, 0.4903], ["Si", 0.3333, 0.3333, 0.4903], ["Si", 0.5, 0.6667, 0.4903], ["Si", 0.5, 0.1667, 0.4903], ["Si", 0.6667, 0.5, 0.4903], ["Si", 0.8333, 0.8333, 0.4903], ["Si", 0.6667, 1.0, 0.4903], ["Si", 0.8333, 0.3333, 0.4903], ["Si", 0.0, 0.6667, 0.4903], ["Si", 0.0, 0.1667, 0.4903], ["C", 0.1667, 0.6667, 0.4765], ["C", 0.3333, 0.0, 0.4765], ["C", 0.1667, 0.1667, 0.4765], ["C", 0.3333, 0.5, 0.4765], ["C", 0.5, 0.8333, 0.4765], ["C", 0.5, 0.3333, 0.4765], ["C", 0.6667, 0.6667, 0.4765], ["C", 0.8333, 0.0, 0.4765], ["C", 0.6667, 0.1667, 0.4765], ["C", 0.8333, 0.5, 0.4765], ["C", 0.0, 0.8333, 0.4765], ["C", 0.0, 0.3333, 0.4765], ["Si", 0.1667, 0.6667, 0.4351], ["Si", 0.3333, 0.0, 0.4351], ["Si", 0.1667, 0.1667, 0.4351], ["Si", 0.3333, 0.5, 0.4351], ["Si", 0.5, 0.8333, 0.4351], ["Si", 0.5, 0.3333, 0.4351], ["Si", 0.6667, 0.6667, 0.4351], ["Si", 0.8333, 0.0, 0.4351], ["Si", 0.6667, 0.1667, 0.4351], ["Si", 0.8333, 0.5, 0.4351], ["Si", 0.0, 0.8333, 0.4351], ["Si", 0.0, 0.3333, 0.4351], ["C", 1.0, 0.5, 0.4214], ["C", 0.1667, 0.8333, 0.4214], ["C", 0.0, 0.0, 0.4214], ["C", 0.1667, 0.3333, 0.4214], ["C", 0.3333, 0.6667, 0.4214], ["C", 0.3333, 0.1667, 0.4214], ["C", 0.5, 0.5, 0.4214], ["C", 0.6667, 0.8333, 0.4214], ["C", 0.5, 1.0, 0.4214], ["C", 0.6667, 0.3333, 0.4214], ["C", 0.8333, 0.6667, 0.4214], ["C", 0.8333, 0.1667, 0.4214], ["Si", 1.0, 0.5, 0.3799], ["Si", 0.1667, 0.8333, 0.3799], ["Si", 0.0, 0.0, 0.3799], ["Si", 0.1667, 0.3333, 0.3799], ["Si", 0.3333, 0.6667, 0.3799], ["Si", 0.3333, 0.1667, 0.3799], ["Si", 0.5, 0.5, 0.3799], ["Si", 0.6667, 0.8333, 0.3799], ["Si", 0.5, 1.0, 0.3799], ["Si", 0.6667, 0.3333, 0.3799], ["Si", 0.8333, 0.6667, 0.3799], ["Si", 0.8333, 0.1667, 0.3799], ["C", 0.1667, 0.6667, 0.3661], ["C", 0.3333, 0.0, 0.3661], ["C", 0.1667, 0.1667, 0.3661], ["C", 0.3333, 0.5, 0.3661], ["C", 0.5, 0.8333, 0.3661], ["C", 0.5, 0.3333, 0.3661], ["C", 0.6667, 0.6667, 0.3661], ["C", 0.8333, 0.0, 0.3661], ["C", 0.6667, 0.1667, 0.3661], ["C", 0.8333, 0.5, 0.3661], ["C", 0.0, 0.8333, 0.3661], ["C", 0.0, 0.3333, 0.3661], ["H", 0.1667, 0.6667, 0.3426], ["H", 0.3333, 0.0, 0.3426], ["H", 0.1667, 0.1667, 0.3426], ["H", 0.3333, 0.5, 0.3426], ["H", 0.5, 0.8333, 0.3426], ["H", 0.5, 0.3333, 0.3426], ["H", 0.6667, 0.6667, 0.3426], ["H", 0.8333, 0.0, 0.3426], ["H", 0.6667, 0.1667, 0.3426], ["H", 0.8333, 0.5, 0.3426], ["H", 0.0, 0.8333, 0.3426], ["H", 0.0, 0.3333, 0.3426], ["Si", 0.0048, 0.5049, 0.0], ["Si", 0.168, 0.8397, 0.0021], ["Si", 0.9981, 0.004, 0.9989], ["Si", 0.1711, 0.3333, 0.9999], ["Si", 0.335, 0.6672, 0.0012], ["Si", 0.3367, 0.1743, 0.0009], ["Si", 0.4999, 0.5006, 0.9988], ["Si", 0.6689, 0.836, 0.9997], ["Si", 0.5036, 0.0007, 0.0006], ["Si", 0.6707, 0.3396, 0.9993], ["Si", 0.8445, 0.6723, 0.9984], ["Si", 0.8353, 0.1699, 0.0], ["C", 0.1693, 0.6714, 0.014], ["C", 0.3374, 0.0055, 0.0136], ["C", 0.1676, 0.1675, 0.0139], ["C", 0.3353, 0.5005, 0.0138], ["C", 0.5018, 0.8337, 0.0143], ["C", 0.504, 0.3383, 0.0137], ["C", 0.671, 0.6672, 0.0112], ["C", 0.8331, 0.0026, 0.014], ["C", 0.6685, 0.1707, 0.0132], ["C", 0.8379, 0.5042, 0.0134], ["C", 0.001, 0.8381, 0.0139], ["C", 0.0045, 0.3366, 0.0129], ["Si", 0.1668, 0.6672, 0.0554], ["Si", 0.3342, 0.0013, 0.0554], ["Si", 0.1664, 0.1666, 0.0551], ["Si", 0.3337, 0.4995, 0.0552], ["Si", 0.5005, 0.8335, 0.0554], ["Si", 0.5009, 0.3345, 0.0551], ["Si", 0.6676, 0.6662, 0.0543], ["Si", 0.8332, 0.0005, 0.0551], ["Si", 0.6669, 0.1674, 0.0549], ["Si", 0.834, 0.5009, 0.0549], ["Si", 0.9993, 0.8339, 0.0552], ["Si", 0.001, 0.3338, 0.0549], ["C", 0.1667, 0.5, 0.0689], ["C", 0.3333, 0.8333, 0.0689], ["C", 0.1667, 1.0, 0.0689], ["C", 0.3333, 0.3333, 0.0689], ["C", 0.5, 0.6667, 0.0689], ["C", 0.5, 0.1667, 0.0689], ["C", 0.6667, 0.5, 0.0689], ["C", 0.8333, 0.8333, 0.0689], ["C", 0.6667, 1.0, 0.0689], ["C", 0.8333, 0.3333, 0.0689], ["C", 0.0, 0.6667, 0.0689], ["C", 0.0, 0.1667, 0.0689], ["Si", 0.1667, 0.5, 0.1104], ["Si", 0.3333, 0.8333, 0.1104], ["Si", 0.1667, 1.0, 0.1104], ["Si", 0.3333, 0.3333, 0.1104], ["Si", 0.5, 0.6667, 0.1104], ["Si", 0.5, 0.1667, 0.1104], ["Si", 0.6667, 0.5, 0.1104], ["Si", 0.8333, 0.8333, 0.1104], ["Si", 0.6667, 1.0, 0.1104], ["Si", 0.8333, 0.3333, 0.1104], ["Si", 0.0, 0.6667, 0.1104], ["Si", 0.0, 0.1667, 0.1104], ["C", 0.1667, 0.6667, 0.1242], ["C", 0.3333, 0.0, 0.1242], ["C", 0.1667, 0.1667, 0.1242], ["C", 0.3333, 0.5, 0.1242], ["C", 0.5, 0.8333, 0.1242], ["C", 0.5, 0.3333, 0.1242], ["C", 0.6667, 0.6667, 0.1242], ["C", 0.8333, 0.0, 0.1242], ["C", 0.6667, 0.1667, 0.1242], ["C", 0.8333, 0.5, 0.1242], ["C", 0.0, 0.8333, 0.1242], ["C", 0.0, 0.3333, 0.1242], ["Si", 0.1667, 0.6667, 0.1656], ["Si", 0.3333, 0.0, 0.1656], ["Si", 0.1667, 0.1667, 0.1656], ["Si", 0.3333, 0.5, 0.1656], ["Si", 0.5, 0.8333, 0.1656], ["Si", 0.5, 0.3333, 0.1656], ["Si", 0.6667, 0.6667, 0.1656], ["Si", 0.8333, 0.0, 0.1656], ["Si", 0.6667, 0.1667, 0.1656], ["Si", 0.8333, 0.5, 0.1656], ["Si", 0.0, 0.8333, 0.1656], ["Si", 0.0, 0.3333, 0.1656], ["C", 1.0, 0.5, 0.1792], ["C", 0.1667, 0.8333, 0.1792], ["C", 0.0, 0.0, 0.1792], ["C", 0.1667, 0.3333, 0.1792], ["C", 0.3333, 0.6667, 0.1792], ["C", 0.3333, 0.1667, 0.1792], ["C", 0.5, 0.5, 0.1792], ["C", 0.6667, 0.8333, 0.1792], ["C", 0.5, 1.0, 0.1792], ["C", 0.6667, 0.3333, 0.1792], ["C", 0.8333, 0.6667, 0.1792], ["C", 0.8333, 0.1667, 0.1792], ["Si", 1.0, 0.5, 0.2208], ["Si", 0.1667, 0.8333, 0.2208], ["Si", 0.0, 0.0, 0.2208], ["Si", 0.1667, 0.3333, 0.2208], ["Si", 0.3333, 0.6667, 0.2208], ["Si", 0.3333, 0.1667, 0.2208], ["Si", 0.5, 0.5, 0.2208], ["Si", 0.6667, 0.8333, 0.2208], ["Si", 0.5, 1.0, 0.2208], ["Si", 0.6667, 0.3333, 0.2208], ["Si", 0.8333, 0.6667, 0.2208], ["Si", 0.8333, 0.1667, 0.2208], ["C", 0.1667, 0.6667, 0.2346], ["C", 0.3333, 0.0, 0.2346], ["C", 0.1667, 0.1667, 0.2346], ["C", 0.3333, 0.5, 0.2346], ["C", 0.5, 0.8333, 0.2346], ["C", 0.5, 0.3333, 0.2346], ["C", 0.6667, 0.6667, 0.2346], ["C", 0.8333, 0.0, 0.2346], ["C", 0.6667, 0.1667, 0.2346], ["C", 0.8333, 0.5, 0.2346], ["C", 0.0, 0.8333, 0.2346], ["C", 0.0, 0.3333, 0.2346], ["H", 0.1667, 0.6667, 0.258], ["H", 0.3333, 0.0, 0.258], ["H", 0.1667, 0.1667, 0.258], ["H", 0.3333, 0.5, 0.258], ["H", 0.5, 0.8333, 0.258], ["H", 0.5, 0.3333, 0.258], ["H", 0.6667, 0.6667, 0.258], ["H", 0.8333, 0.0, 0.258], ["H", 0.6667, 0.1667, 0.258], ["H", 0.8333, 0.5, 0.258], ["H", 0.0, 0.8333, 0.258], ["H", 0.0, 0.3333, 0.258], ["Ge", 0.3446, 0.3377, 0.9393], ["Ge", 0.6503, 0.9176, 0.8742], ["O", 0.6484, 0.7931, 0.7538], ["O", 0.1788, 0.0152, 0.677], ["O", 0.8852, 0.1229, 0.9068], ["O", 0.0264, 0.5465, 0.7334], ["O", 0.1572, 0.1658, 0.7734], ["O", 0.022, 0.1557, 0.685], ["O", 0.0445, 0.2874, 0.8655], ["O", 0.5978, 0.8986, 0.9108], ["Ge", 0.2068, 0.4374, 0.8793], ["Zn", 0.0377, 0.16, 0.9362], ["O", 0.2124, 0.1881, 0.9156], ["Zn", 0.6933, 0.5165, 0.9374], ["O", 0.6318, 0.4436, 0.6892], ["O", 0.436, 0.6077, 0.8084], ["Zn", 0.0971, 0.9502, 0.7747], ["O", 0.185, 0.328, 0.9632], ["O", 0.4862, 0.4781, 0.6376], ["O", 0.2393, 0.9056, 0.8668], ["O", 0.3474, 0.7134, 0.7642], ["Ge", 0.6083, 0.295, 0.7718], ["O", 0.8714, 0.6792, 0.9611], ["O", 0.7395, 0.0984, 0.8584], ["O", 0.4759, 0.8219, 0.8588], ["O", 0.3376, 0.435, 0.7541], ["O", 0.9377, 0.2407, 0.7553], ["Zn", 0.0197, 0.508, 0.821], ["O", 0.9629, 0.6946, 0.8485], ["O", 0.6748, 0.838, 0.6364], ["O", 0.839, 0.1705, 0.6369], ["Ge", 0.539, 0.8634, 0.7599], ["O", 0.7132, 0.2885, 0.7429], ["O", 0.3606, 0.3182, 0.8125], ["O", 0.1425, 0.0822, 0.8622], ["O", 0.7833, 0.8731, 0.8635], ["O", 0.6805, 0.3551, 0.9634], ["Ge", 0.4645, 0.488, 0.8316], ["O", 0.1394, 0.8294, 0.7486], ["O", 0.1772, 0.8477, 0.6357], ["Zn", 0.9612, 0.0748, 0.8533], ["Zn", 0.8316, 0.3359, 0.9431], ["O", 0.3363, 0.3244, 0.6783], ["O", 0.1809, 0.3174, 0.6364], ["O", 0.503, 0.6492, 0.6848], ["O", 0.5058, 0.967, 0.7348], ["Zn", 0.4025, 0.7905, 0.8193], ["O", 0.142, 0.4234, 0.7955], ["O", 0.1934, 0.9735, 0.8122], ["Ge", 0.045, 0.7529, 0.9371], ["O", 0.3355, 0.6388, 0.6369], ["O", 0.5063, 0.3695, 0.9157], ["O", 0.4702, 0.9929, 0.6372], ["Zn", 0.7653, 0.0004, 0.9393], ["O", 0.7052, 0.9794, 0.6872], ["O", 0.8135, 0.263, 0.6907], ["Zn", 0.1709, 0.5379, 0.9391], ["O", 0.4895, 0.4879, 0.9619], ["Zn", 0.6878, 0.3792, 0.8383], ["Ge", 0.0413, 0.2328, 0.7842], ["Ge", 0.9043, 0.3838, 0.7496], ["O", 0.8679, 0.392, 0.8528], ["O", 0.5622, 0.9363, 0.7962], ["Ge", 0.6575, 0.8028, 0.6735], ["O", 0.6576, 0.2486, 0.8048], ["O", 0.2163, 0.7508, 0.9226], ["O", 0.3445, 0.1881, 0.9644], ["Ge", 0.3629, 0.3043, 0.7726], ["Zn", 0.48, 0.8106, 0.9445], ["O", 0.0116, 0.5065, 0.637], ["Zn", 0.9684, 0.5613, 0.8828], ["Zn", 0.3508, 0.0187, 0.9486], ["O", 0.9188, 0.7573, 0.7812], ["O", 0.0502, 0.8886, 0.9135], ["Zn", 0.7144, 0.6686, 0.7661], ["O", 0.2959, 0.8397, 0.684], ["O", 0.3627, 0.453, 0.8628], ["Ge", 0.3462, 0.5078, 0.6645], ["Ge", 0.8681, 0.2587, 0.8833], ["O", 0.8377, 0.1771, 0.9641], ["O", 0.4185, 0.1795, 0.7631], ["Zn", 0.8453, 0.4225, 0.6623], ["Ge", 0.7863, 0.6107, 0.6956], ["Ge", 0.8614, 0.1431, 0.6737], ["O", 0.9839, 0.0062, 0.9638], ["O", 0.9116, 0.4926, 0.7823], ["Ge", 0.9753, 0.6629, 0.7552], ["O", 0.1758, 0.5795, 0.87], ["O", 0.2063, 0.4995, 0.6853], ["Ge", 0.3114, 0.5474, 0.7777], ["O", 0.8082, 0.6124, 0.7348], ["O", 0.6433, 0.5415, 0.8397], ["Zn", 0.7971, 0.6978, 0.8686], ["O", 0.9668, 0.4078, 0.9094], ["O", 0.8008, 0.7809, 0.6883], ["O", 0.66, 0.8355, 0.9641], ["O", 0.5787, 0.4448, 0.7755], ["Zn", 0.3071, 0.7789, 0.8841], ["O", 0.499, 0.241, 0.8583], ["O", 0.472, 0.1542, 0.6814], ["O", 0.9439, 0.622, 0.6825], ["Zn", 0.3136, 0.142, 0.8363], ["Ge", 0.3284, 0.9895, 0.6607], ["Zn", 0.1695, 0.6397, 0.6665], ["Ge", 0.5001, 0.3247, 0.6621], ["Zn", 0.9995, 0.8307, 0.658], ["O", 0.8243, 0.599, 0.9028], ["Ge", 0.5287, 0.238, 0.8959], ["O", 0.333, 0.659, 0.9656], ["O", 0.0091, 0.5116, 0.9639], ["O", 0.1922, 0.7104, 0.8181], ["Zn", 0.7223, 0.1077, 0.8139], ["Zn", 0.6112, 0.1204, 0.7034], ["O", 0.3446, 0.1709, 0.6353], ["Ge", 0.1949, 0.0273, 0.894], ["O", 0.2747, 0.46, 0.9158], ["O", 0.3762, 0.0694, 0.9075], ["O", 0.838, 0.6807, 0.6362], ["O", 0.9214, 0.1281, 0.8116], ["Ge", 0.1614, 0.1655, 0.6611], ["O", 0.1677, 0.8613, 0.966], ["O", 0.0219, 0.0182, 0.6357], ["O", 0.6542, 0.3417, 0.6379], ["Ge", 0.1328, 0.8217, 0.8349], ["O", 0.4974, 0.9895, 0.9645], ["O", 0.692, 0.2439, 0.9035], ["Zn", 0.2943, 0.8581, 0.7244]]}, "definitions": "The barrier for holes is the channel's valence edge less the insulator's, and that for electrons is the insulator's conduction edge less the channel's. By our own rule, the glass's valence edge passes over one filled level for every 20 anions, which in oxides usually puts it 0.2 to 0.7 eV under the highest, and with nitrogen can put it further. Its conduction edge passes over up to as many empty levels that are spread over fewer than ten atoms.", "run_times": ["r²SCAN and HSE06 on the channel's crystal (8 atoms): 8 s on 16 vCPUs (Intel Xeon).", "melt, quench and vibrations of the glass with PET-MAD, 6 runs (125 atoms): 2,520 to 3,848 s each on 4 vCPUs (AMD EPYC).", "r²SCAN relaxation of the glass in the DFT code, 6 runs (125 atoms): 154 to 912 s each on 16 vCPUs (AMD EPYC, Intel Xeon).", "levels of the glass in the DFT code, once with HSE06 and twice with dielectric-dependent PBE0, 6 runs (125 atoms): 476 to 1,098 s each on 16 vCPUs (AMD EPYC, Intel Xeon).", "melt and quench of the insulator on the channel with PET-MAD, 10 runs (295 atoms): 1,031 to 1,804 s each on 16 vCPUs (AMD EPYC, Intel Xeon).", "r²SCAN relaxation of the stack in the DFT code, 10 runs (391 atoms): 221 to 898 s each on 16 vCPUs (AMD EPYC, Intel Xeon)."]}